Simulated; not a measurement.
{"reaction": "[Fe(H₂O)₆]³⁺ + H₂PO₂⁻ ⇌ [Fe(H₂PO₂)(H₂O)₅]²⁺ + H₂O", "what": "Binding of H₂PO₂⁻, to give Fe(III) with 1 × hypophosphite, at a net charge of +2", "ligand": {"name": "hypophosphite", "as_a_neutral_molecule": "H₃PO₂", "SMILES_without_its_movable_protons,_and_with_its_donors_numbered": "[O-:1][PH2]=[O:2]"}, "about": "An equilibrium in water at 25 °C and infinite dilution, of the sort that decides what wet etches, cleans and polishes dissolve and keep in solution. A complex here has one central atom, and is given in its lowest form found, with whatever number of bound waters that has. Ions and ligands are crossed to fill series, so many of these species would really precipitate, polymerise or react further, or form too slowly to be seen, and none of that is considered.", "series": ["Binding of H₂PO₂⁻, to give M(III) with 1 × hypophosphite, at a net charge of +2", "Binding of L, with a charge of −1, to give Fe(III) with 1 × L, at a net charge of +2", "Binding of H₂PO₂⁻, to give Fe(III) with n × hypophosphite, at a net charge of +3 − n"], "method": {"solvent": "There are two models of the water, both inside a continuum. The fuller one gives each solute 12 explicit outer waters, beyond any that are bound to its centre. The other has no outer waters. The continuum has no hydrogen bonds, and hydrates small or highly charged ions too weakly, so without outer waters a reaction that neutralises charge is often too favourable by many powers of ten.", "structures": "The learned potential OrbMol-v2, with a cheap continuum and corrections from DFT, searched the number of bound waters, the donors, the protons' places, the shape and the conformation. The lowest forms were then relaxed in B3LYP-D4 by PySCF, in C-PCM water with SMD's radii, with def2-SVP on H to F, def2-TZVP on heavier atoms (less the main groups' f functions), and diffuse functions on N, chalcogens and halogens. They were ranked by their free energy in ωB97M-V, the main method, less 8 kJ/mol for each bound water, which is our estimate of its gain from outer waters. The lowest was given outer waters, as were any close second and any likely form with one or two more bound waters, which may last only among outer ones. The lowest of those was then taken, by that method and the potential's vibrations, or by DFT's own where those were in doubt. It's used in every method. The model with no outer waters uses the form from which that cluster was begun, which needn't be its own lowest. Except under its clusters, a species is described below as it is with no outer waters.", "outer_waters": "The learned potential searched about 250 arrangements of the outer waters on that form, and B3LYP-D4 relaxed the whole of the likeliest cluster in which the solute keeps its protons and ligands. Its vibrations are from one-sided differences of DFT's forces, less the potential's estimate of their anharmonic error. A solute X has the chemical potential of X(H₂O)₁₂, less that of (H₂O)₁₂ at a twelfth of the liquid's concentration. One minimum so stands for the liquid's many arrangements. Bound waters may come off as it relaxes, which leaves more than 12 outer ones, and those further ones are subtracted at water's own chemical potential. The solute's conformation isn't searched again among the waters, so it may keep an inner hydrogen bond that they would really open. A free ligand, or an ion with only water's ligands, usually has the mean of two or three independent searches. Any CCSD(T) value with outer waters is ωB97M-V's, plus what CCSD(T) changes in the reaction without them, in which each proton is for this counted as H₃O⁺ less H₂O. There is none if a species has another form among the waters.", "free_energies": "All methods share the terms for nuclear motion: a rigid rotor with B3LYP-D4's unscaled harmonic vibrations, from differences of its forces, with Grimme's free-rotor entropy for modes under about 100 cm⁻¹. Small imaginary wavenumbers, which waters' nearly free turns often give, count as real. The terms include the spin's multiplicity and the symmetry number, which for a complex and its clusters is that of its donors on the nearest ideal polyhedron, halved if it's chiral and its ligand isn't. A linear complex has the whole molecule's, if that is larger. Other forms, conformers and orbital degeneracy aren't counted. Solutes are at 1 mol/L, and water is the pure liquid.", "stand_ins": "So it searched again, with a closed-shell element standing in for the centre, for the forms of [Fe(H₂PO₂)(H₂O)₅]²⁺. DFT relaxed both results with the real element, and the second was taken if it was clearly lower or a new form.", "energies": "Final energies are single points by PySCF, in the def2-TZVPD basis with density fitting, in SMD's continuum of water at 25 °C, with SMD18's radii for Br and I and at least 2 Å for each metal. Elements past Kr have def2's scalar-relativistic core potentials, and there is no other relativity, no spin–orbit coupling and no counterpoise correction. The second continuum is C-PCM, with 1.2 times the van der Waals radii (1.32 Å for H, and at least 2.4 Å for metals) and no surface tensions. The values in a vacuum are on the same structures. There most ions with two or more negative charges don't bind their last electrons, which only the basis holds in. Open shells are unrestricted. Several fillings of the centre's open shell were tried where its levels lie close.", "water": "With outer waters, a water molecule's chemical potential is the step from (H₂O)₁₂ to (H₂O)₁₃, by the means of about 16 searches of each. Without them, it's that of one molecule in the continuum, at 55.34 mol/L.", "properties": "Charges, spins and Wiberg's bond orders are of ωB97M-V's orbitals in SMD, in intrinsic atomic orbitals that are built on the free atoms' Hartree–Fock orbitals. The frontier levels are that calculation's too, where the lowest empty one is often a diffuse state, and the dipole is about the centre of mass.", "tests": "Of 464 species that were searched again with twice the starts, 13 came out over 14 kJ/mol lower with outer waters, which is 2.5 powers of ten in a constant, and 13 as much higher. The largest fall was 25 kJ/mol. Of 925 searches of outer waters on ions that had several, 1 ended over 25 kJ/mol above their middle one, or the lower of two. Such a stray is left out, but wouldn't be noticed in a complex with a ligand, which nearly always has only one. In 189 reactions with no outer waters, ωB97M-V/def2-QZVPPD was 2.9 kJ/mol from the main method on average (4.2% of their free energies' mean size). In 189 reactions with no outer waters, ωB97M-V by Psi4 was 0.9 kJ/mol from the main method on average (1.3% of their free energies' mean size).", "runs": "The runs below include those on rival forms, whose warnings needn't apply to the forms that are used."}, "results": [{"model": "with 12 outer waters", "equation": "[Fe(H₂O)₆]³⁺ + H₂PO₂⁻ ⇌ [Fe(H₂PO₂)(H₂O)₅]²⁺ + H₂O", "known_error": "Against 553 binding constants that were measured, or follow from measured constants, ωB97M-V's values with 12 outer waters were 2.5 powers of ten off on average (50% of their mean size), with a mean error of +1.8. The other methods' average misses were: PBE0-D3(BJ) 3.3, r²SCAN-D4 2.9, CCSD(T) 2.5 (on 131). Between like-charged cases that differ only in the ion or the ligand, the 2741 changes were off by 67% of their measured mean size, and 92% of the 1754 of a power of ten or more had the right sign. Within one oxidation state, the 2708 changes were off by 67% of their measured mean size, and 92% of the 1736 of a power of ten or more had the right sign. The check of ωB97M-V, whose marks were 2 powers of ten, 50% and 85%, was missed. For the 270 with a ligand that we class, like this one, as binding by one donor, the mean error was +0.3, with a standard deviation of 1.9. For the 51 with this case's charges, the mean error was +0.3, with a standard deviation of 2.1. For the 19 with this ion, the mean error was +2.4, with a standard deviation of 4.2. Too few have this ligand to give an error for those.", "scatter": "Independent searches of one solute's outer waters scatter by about 6 kJ/mol, which here is a standard deviation of about 1.3 in the value.", "log₁₀ K of binding": {"ωB97M-V": 3.5, "PBE0-D3(BJ)": 3.7, "r²SCAN-D4": 3.6}, "agreement": "The 3 methods agree in sign, and span 0.2, or 6% of ωB97M-V's value. They share the structures and the model of the water, whose errors aren't in that spread."}, {"model": "with no outer waters", "equation": "[Fe(H₂O)₆]³⁺ + H₂PO₂⁻ ⇌ [Fe(H₂PO₂)(H₂O)₅]²⁺ + H₂O", "known_error": "Against 553 binding constants that were measured, or follow from measured constants, ωB97M-V's values with no outer waters were 9.3 powers of ten off on average (185% of their mean size), with a mean error of +9.3. The other methods' average misses were: PBE0-D3(BJ) 10.0, r²SCAN-D4 10.1, LC-ωPBE-D3(BJ) 10.4, CCSD(T) 9.1 (on 188). Between like-charged cases that differ only in the ion or the ligand, the 2741 changes were off by 121% of their measured mean size, and 93% of the 1754 of a power of ten or more had the right sign. Within one oxidation state, the 2708 changes were off by 120% of their measured mean size, and 93% of the 1736 of a power of ten or more had the right sign. The check of ωB97M-V, whose marks were 2 powers of ten, 50% and 85%, was missed. For the 270 with a ligand that we class, like this one, as binding by one donor, the mean error was +6.9, with a standard deviation of 5.1. For the 51 with this case's charges, the mean error was +10.5, with a standard deviation of 5.4. For the 19 with this ion, the mean error was +18.2, with a standard deviation of 9.7. Too few have this ligand to give an error for those.", "log₁₀ K of binding": {"ωB97M-V": 13.8, "PBE0-D3(BJ)": 14.6, "r²SCAN-D4": 15.1, "LC-ωPBE-D3(BJ)": 14.3}, "agreement": "The 4 methods agree in sign, and span 1.3, or 9% of ωB97M-V's value. They share the structures and the model of the water, whose errors aren't in that spread.", "in_another_continuum": {"ωB97M-V in C-PCM": 21.7}}], "free_energy's_parts_kJ_per_mol": {"ωB97M-V energy in a vacuum": -1341.7, "ωB97M-V SMD solvation": 1245.0, "B3LYP-D4 nuclear motion, with spin and symmetry": 18.0, "total with no outer waters": -78.7, "ωB97M-V change to the model with outer waters": 58.8, "total with 12 outer waters": -19.9}, "species": [{"species": "[Fe(H₂O)₆]³⁺", "spin": "sextet", "spins_tried": ["sextet"], "ωB97M-V_⟨S²⟩": 8.754, "coordination_number": 6, "shape": "octahedral", "bonds_to_the_centre": [{"donor": "H₂O", "B3LYP-D4_lengths_Å": [2.031, 2.032, 2.033, 2.034, 2.035, 2.036], "ωB97M-V_bond_orders": [0.27, 0.26, 0.27, 0.27, 0.27, 0.27]}], "ωB97M-V_charges_e": {"Fe": 2.03, "H₂O, on average": 0.16}, "ωB97M-V_spin_on_the_centre": 4.42, "most_positive_proton": {"on": "O", "ωB97M-V_charge_e": 0.46, "B3LYP-D4_bond_length_Å": 0.974}, "ωB97M-V_levels_eV": {"highest filled": -12.939, "lowest empty": -2.692}, "ωB97M-V_dipole_D": 3.85, "ωB97M-V_SMD_solvation_energy_kJ_per_mol": -1959.8, "B3LYP-D4_zero_point_energy_kJ_per_mol": 389.2, "symmetry_number": 24, "searched": {"relaxations by the learned potential": 264, "constitutions ranked by DFT": 7, "forms that DFT began to relax": 4}, "its_clusters_with_outer_waters": [{"hydrogen_bonds_given_to_the_outer_waters": 12, "hydrogen_bonds_taken_from_them": 2, "ωB97M-V_charge_on_them_e": 1.03, "B3LYP-D4_bonds_to_the_centre_Å": {"H₂O": [2.023, 2.024, 2.038, 2.044, 2.055, 2.057]}, "ωB97M-V_chemical_potential_less_that_with_no_outer_waters_kJ_per_mol": -102.1}, {"hydrogen_bonds_given_to_the_outer_waters": 12, "hydrogen_bonds_taken_from_them": 1, "ωB97M-V_charge_on_them_e": 1.04, "B3LYP-D4_bonds_to_the_centre_Å": {"H₂O": [2.01, 2.022, 2.025, 2.03, 2.066, 2.083]}, "ωB97M-V_chemical_potential_less_that_with_no_outer_waters_kJ_per_mol": -101.3}, {"hydrogen_bonds_given_to_the_outer_waters": 12, "hydrogen_bonds_taken_from_them": 1, "ωB97M-V_charge_on_them_e": 1.06, "B3LYP-D4_bonds_to_the_centre_Å": {"H₂O": [2.021, 2.022, 2.025, 2.046, 2.066, 2.074]}, "ωB97M-V_chemical_potential_less_that_with_no_outer_waters_kJ_per_mol": -102.6}]}, {"species": "H₂PO₂⁻", "spin": "singlet", "ωB97M-V_most_negative_donor's_charge_e": -1.17, "ωB97M-V_levels_eV": {"highest filled": -9.719, "lowest empty": 1.41}, "ωB97M-V_dipole_D": 4.06, "ωB97M-V_SMD_solvation_energy_kJ_per_mol": -283.7, "B3LYP-D4_zero_point_energy_kJ_per_mol": 67.7, "symmetry_number": 2, "searched": {"relaxations by the learned potential": 132, "constitutions ranked by DFT": 1, "forms that DFT began to relax": 1}, "its_clusters_with_outer_waters": [{"hydrogen_bonds_given_to_the_outer_waters": 0, "hydrogen_bonds_taken_from_them": 6, "ωB97M-V_charge_on_them_e": -0.4, "ωB97M-V_chemical_potential_less_that_with_no_outer_waters_kJ_per_mol": -8.1}, {"hydrogen_bonds_given_to_the_outer_waters": 0, "hydrogen_bonds_taken_from_them": 6, "ωB97M-V_charge_on_them_e": -0.4, "ωB97M-V_chemical_potential_less_that_with_no_outer_waters_kJ_per_mol": -12.8}, {"hydrogen_bonds_given_to_the_outer_waters": 0, "hydrogen_bonds_taken_from_them": 6, "ωB97M-V_charge_on_them_e": -0.41, "ωB97M-V_chemical_potential_less_that_with_no_outer_waters_kJ_per_mol": -16.1}]}, {"species": "[Fe(H₂PO₂)(H₂O)₅]²⁺", "spin": "sextet", "spins_tried": ["sextet"], "ωB97M-V_⟨S²⟩": 8.755, "coordination_number": 6, "shape": "octahedral", "opposite_each_other": ["H₂O and H₂O", "H₂O and H₂O", "H₂O and O of H₂PO₂"], "bonds_to_the_centre": [{"donor": "O of H₂PO₂", "B3LYP-D4_lengths_Å": [1.883], "ωB97M-V_bond_orders": [0.49]}, {"donor": "H₂O", "B3LYP-D4_lengths_Å": [2.053, 2.063, 2.08, 2.089, 2.095], "ωB97M-V_bond_orders": [0.27, 0.23, 0.23, 0.23, 0.21]}], "ωB97M-V_charges_e": {"Fe": 1.97, "H₂PO₂": -0.59, "H₂O, on average": 0.12}, "ωB97M-V_spin_on_the_centre": 4.37, "most_positive_proton": {"on": "O", "ωB97M-V_charge_e": 0.454, "B3LYP-D4_bond_length_Å": 0.973}, "ωB97M-V_levels_eV": {"highest filled": -10.982, "lowest empty": -2.105}, "ωB97M-V_dipole_D": 16.16, "ωB97M-V_SMD_solvation_energy_kJ_per_mol": -967.7, "B3LYP-D4_zero_point_energy_kJ_per_mol": 401.5, "symmetry_number": 4, "searched": {"relaxations by the learned potential": 528, "constitutions ranked by DFT": 45, "forms that DFT began to relax": 14}, "other_forms": [{"form": "[Fe(H₃PO₂)(OH)(H₂O)₄]²⁺", "spin": "sextet", "shape": "octahedral", "donors": {"O of H₃PO₂": 1, "OH": 1, "H₂O": 4}, "the_ligands'_movable_protons_are_on": {"O": 1}, "free_energy_above_it_with_no_outer_waters_kJ_per_mol": {"ωB97M-V": 3.7, "PBE0-D3(BJ)": 3.8, "r²SCAN-D4": 2.2, "LC-ωPBE-D3(BJ)": 2.4}}, {"form": "[Fe(H₂PO₂)(H₂O)₆]²⁺", "spin": "sextet", "shape": "pentagonal bipyramidal", "donors": {"O of H₂PO₂": 1, "H₂O": 6}, "free_energy_above_it_with_no_outer_waters_kJ_per_mol": {"ωB97M-V": 36.3, "PBE0-D3(BJ)": 42.4, "r²SCAN-D4": 30.9, "LC-ωPBE-D3(BJ)": 45.5}}], "B3LYP-D4_harmonic_wavenumbers_cm⁻¹": "76i 36 67 80 98 114 131 142 158 161 165 172 190 196 242 254 296 300 342 368 372 389 413 432 437 456 472 494 637 647 653 660 758 788 885 910 957 1080 1118 1163 1573 1576 1577 1584 1607 2476 2484 3110 3717 3719 3722 3725 3769 3795 3797 3798 3800", "B3LYP-D4_atoms_Å": "Fe 0.000 0.000 0.000; O 0.505 -1.051 -1.479; P 1.705 -1.129 -2.475; O 2.665 0.022 -2.353; H 1.129 -1.217 -3.752; H 2.322 -2.367 -2.237; O -1.380 1.169 -1.028; O 1.458 1.379 -0.435; O -0.497 1.140 1.686; O -1.568 -1.245 0.499; O 1.260 -1.069 1.279; H -1.476 -2.188 0.277; H 1.171 -0.938 2.239; H 0.179 1.249 2.377; H 2.081 1.025 -1.138; H -1.110 2.086 -1.211; H -2.279 1.212 -0.659; H 1.990 1.723 0.302; H -0.861 2.026 1.514; H 2.211 -1.006 1.080; H -1.918 -1.199 1.406", "its_clusters_with_outer_waters": [{"hydrogen_bonds_given_to_the_outer_waters": 9, "hydrogen_bonds_taken_from_them": 4, "ωB97M-V_charge_on_them_e": 0.61, "B3LYP-D4_bonds_to_the_centre_Å": {"O of H₂PO₂": [1.946], "H₂O": [2.032, 2.032, 2.048, 2.093, 2.098]}, "ωB97M-V_chemical_potential_less_that_with_no_outer_waters_kJ_per_mol": -64.6}], "the_first_cluster's_B3LYP-D4_atoms_Å": "Fe 0.000 0.000 0.000; O 0.654 -0.914 -1.589; P 1.259 -0.459 -2.933; O 2.153 0.763 -2.843; H 0.199 -0.220 -3.821; H 1.961 -1.560 -3.445; O -1.445 0.987 -1.033; O 1.310 1.518 -0.334; O -0.639 1.067 1.689; O -1.255 -1.555 0.447; O 1.420 -0.968 1.194; H -0.745 -2.409 0.370; H 1.174 -0.943 2.152; H -0.258 0.719 2.532; H 1.865 1.426 -1.138; H -1.295 1.969 -1.136; H -2.406 0.845 -0.768; H 1.810 1.985 0.399; H -0.498 2.058 1.648; H 2.363 -0.614 1.114; H -1.654 -1.574 1.364; O 3.891 -0.100 1.008; H 3.956 0.755 1.459; H 4.146 0.088 0.066; O 1.065 3.310 -3.196; H 1.474 2.417 -3.116; H 1.806 3.932 -3.132; O -0.281 3.680 1.378; H -0.855 4.305 1.845; H -0.485 3.775 0.414; O -3.373 0.765 2.338; H -3.758 1.442 2.946; H -2.451 1.043 2.151; O -0.853 3.577 -1.302; H -1.538 4.154 -1.673; H -0.127 3.541 -1.983; O 0.233 -0.612 3.607; H 0.518 -0.564 4.531; H -0.631 -1.086 3.591; O -3.957 0.665 -0.310; H -4.293 -0.215 -0.537; H -3.887 0.674 0.678; O -4.549 2.584 4.026; H -4.635 3.472 3.645; H -4.066 2.722 4.856; O 0.523 -3.558 0.362; H 1.134 -2.877 0.709; H 0.454 -4.220 1.068; O -2.234 -1.596 2.939; H -2.783 -2.348 3.207; H -2.830 -0.806 2.891; O 2.357 2.922 1.615; H 1.484 3.363 1.724; H 2.492 2.420 2.434; O 4.576 0.333 -1.591; H 3.754 0.531 -2.098; H 5.147 1.106 -1.719"}], "run_times": ["a search by a learned potential (OrbMol-v2, with a cheap continuum), with single points by B3LYP-D4 in C-PCM water in PySCF, 3 runs (3 to 22 atoms): 18 to 140 s each on 8 vCPUs (AMD EPYC, Intel Xeon).", "relaxation of the likeliest forms by B3LYP-D4 in C-PCM water, in PySCF, 2 runs (21 to 22 atoms): 554 to 892 s each on 8 vCPUs (AMD EPYC).", "a search by a learned potential (OrbMol-v2, with a cheap continuum), with single points and forces by B3LYP-D4 in C-PCM water in PySCF, 3 runs (22 to 24 atoms): 166 to 725 s each on 8 vCPUs (AMD EPYC).", "relaxation of the likeliest forms by B3LYP-D4 in C-PCM water, in PySCF, 2 runs (3 to 5 atoms): 17 to 26 s each on 4 vCPUs (AMD EPYC).", "vibrations by B3LYP-D4 in C-PCM water, in PySCF, 2 runs (3 to 5 atoms): 5 to 21 s each on 4 vCPUs (AMD EPYC).", "def2-TZVPD single points in PySCF, in four functionals in SMD water, and in ωB97M-V also in C-PCM and a vacuum, 10 runs (3 to 24 atoms): 11 to 1,248 s each on 4 vCPUs (AMD EPYC, Intel Xeon).", "vibrations by B3LYP-D4 in C-PCM water, in PySCF, 4 runs (19 to 24 atoms): 302 to 922 s each on 16 vCPUs (AMD EPYC, Intel Xeon).", "a search of outer waters by a learned potential (OrbMol-v2, with a cheap continuum), 8 runs (41 to 57 atoms): 505 to 1,336 s each on 32 vCPUs (AMD EPYC).", "relaxation with outer waters by B3LYP-D4 in C-PCM water, in PySCF, 6 runs (41 to 55 atoms): 329 to 1,444 s each on 16 vCPUs (AMD EPYC, Intel Xeon).", "vibrations with outer waters by B3LYP-D4 in C-PCM water, in PySCF, 16 runs (41 to 57 atoms): 1,113 to 2,838 s each on 32 vCPUs (AMD EPYC, Intel Xeon).", "def2-TZVPD single points in PySCF, in three functionals in SMD water, 3 runs (55 atoms): 1,292 to 1,897 s each on 16 vCPUs (AMD EPYC).", "def2-TZVPD single points in PySCF, in three functionals in SMD water, 3 runs (41 atoms): 666 to 893 s each on 8 vCPUs (AMD EPYC, Intel Xeon).", "relaxation of the likeliest forms by B3LYP-D4 in C-PCM water, in PySCF (24 atoms): 1,022 s on 16 vCPUs (AMD EPYC).", "a search by a learned potential (OrbMol-v2, with a cheap continuum and a closed-shell stand-in for the centre), with single points and forces by B3LYP-D4 in C-PCM water in PySCF (21 atoms): 496 s on 8 vCPUs (AMD EPYC).", "relaxation with outer waters by B3LYP-D4 in C-PCM water, in PySCF, 2 runs (57 atoms): 939 to 943 s each on 32 vCPUs (AMD EPYC, Intel Xeon).", "def2-TZVPD single points in PySCF, in three functionals in SMD water, 2 runs (57 atoms): 1,204 to 1,287 s each on 32 vCPUs (AMD EPYC)."]}